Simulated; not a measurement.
{"formula": "K2InMoF6", "space_group": "Pmmn", "property": "refractive index and optical absorption", "method": {"name": "r²SCAN+U by independent particles, moved to HSE06's gap, without excitons, local fields, phonons or spin–orbit coupling", "program": "dft", "known_error": "We have no test on magnets, and in our tests on 54 other crystals with direct gaps over 1.2 eV, it missed the refractive index measured below the gap by 3% on average."}, "notes": ["In a magnet one shift for all transitions is crude, and those within an ion's own shell, which colour many such crystals, are missing. Local fields would lower the index and the absorption most for light polarised perpendicular to its layers. In our tests on four layered semiconductors, that index less the one within the layers was 0.2 to 0.6 too high, so a large birefringence may be half the real one, and a small one many times too small or of the wrong sign.", "Spin–orbit coupling, which is left out, may change the gap and this spectrum.", "The onsets share the error of HSE06's gap. In our one test on a magnet of a 4d or 5d metal HSE06's gap was about 2 eV wider than the measured one, and in 44 magnetic insulators of 3d metals it missed by 0.7 eV on average.", "Coordinates of k are in the reciprocal axes of the conventional cell.", "The remaining notes are on the crystal's structure and ground state.", "The gap in r²SCAN+U may be too narrow, but a U on Mo or W can also open a gap in a crystal that is really a metal.", "r²SCAN+U can choose the wrong magnetic order, or give one to a crystal that really has none."], "caution": "The crystal's structure or ground state is in some doubt; see the notes after the results.", "structure": {"origin_choice": 2, "cell": {"a": 6.114, "b": 8.791, "c": 7.527}, "sites": [["K", "4e", 0.25, 0.0347, 0.1979], ["In", "2a", 0.25, 0.25, 0.7258], ["Mo", "2b", 0.25, 0.75, 0.845], ["F", "4e", 0.25, 0.5146, 0.8522], ["F", "4f", -0.0011, 0.25, 0.3322], ["F", "4f", 0.5082, 0.25, 0.9561]], "relaxed_in": "r²SCAN+U (U = 2.7 eV on Mo)", "starting_structure": "a calculated one from the Alexandria database"}, "values": {"refractive_index_at_long_wavelengths": 1.61, "electronic_permittivity": 2.59, "refractive_index_at_589_nm": 1.66, "refractive_index_at_589_nm_by_polarisation": {"along a": 1.7, "along b": 1.67, "along c": 1.61}, "birefringence_at_long_wavelengths": 0.056, "birefringence_at_589_nm": 0.084, "abbe_number": 16, "onset_of_direct_absorption_at_1_per_μm_eV": 3.58, "onset_above_band_gap_eV": 0.1, "onset_of_direct_absorption_at_10_per_μm_eV": 4.12, "direct_absorption_at_589_nm_per_μm": 0, "efficiency_of_an_ideal_solar_cell_0.5_μm_thick_by_direct_absorption_percent": 0.9}, "ground_state": {"method": "r²SCAN+U", "program": "dft", "energy_above_hull_meV_per_atom": 82, "magnetic_order": "ferromagnetic", "kind_of_order_is_decided_in_this_method": false}, "notes_on_the_results": {"notes": ["Every transition is moved down by 0.02 eV, which makes the least direct gap 3.54 eV, as in HSE06. The band gap in HSE06 is 3.48 eV, and without a phonon or the flip of a spin nothing is absorbed between the two.", "The transition across r²SCAN+U's least direct gap, at the zone-boundary point k = (0.5, 0.5, 0), is weak: its Kane energy 2|p|²/m is 0.45 eV, as a mean over polarisations (1.1 along a, 0.28 along b and 0.00 along c). Several states lie at each end, and the Kane energy is summed over those at one end. The first transition at that point whose mean Kane energy is 1 eV or more lies 0.45 eV higher.", "Some polarisation reaches 1 per μm at 3.55 eV, and at 3.70 eV all of them do, a spread of 0.16 eV. By axis, it is first reached at 3.55 eV along a, 3.67 eV along b and 3.70 eV along c.", "Up to 11 eV, the mean ε₂, smoothed by 0.1 eV, has peaks of 2.5 at 5.1 eV and 2.0 at 8.8 eV.", "The remaining notes are on the crystal's structure and ground state.", "The lowest calculated mixture of competing phases rests on the fitted energy of Mo, with which that metal's compounds are usually off by 0.1 eV for each of its atoms, and seldom by over 0.3. Alloys and other metal-rich compounds of Mo are left out in r²SCAN+U, and one of them might lower the mixture.", "The magnetic order is undecided, since the lowest states are too close to rank with confidence."]}, "run_times": {"this_property": ["HSE06 single point with band energies (20 atoms, 3×3×3 k-mesh, bands at 8 k-points, spin-polarised): 27 s on 16 vCPUs (AMD EPYC).", "PBEsol+U single point (20 atoms, 8 k-points, spin-polarised): 10 s on 4 vCPUs (Intel Xeon).", "HSE06 single point (20 atoms, 3×3×3 k-mesh, spin-polarised): 25 s on 16 vCPUs (AMD EPYC).", "r²SCAN+U single point with independent-particle optics (20 atoms, 120 k-points, 60-point k-mesh for the optics, 178 bands, k·p interpolation between the k-points, spin-polarised): 34 s on 16 vCPUs (AMD EPYC).", "r²SCAN+U single point with independent-particle optics (20 atoms, 120 k-points, 1 k-point for the optics, 51 empty bands, spin-polarised): 33 s on 16 vCPUs (AMD EPYC).", "Together these used 32 vCPU-minutes."]}}